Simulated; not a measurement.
{"formula": "YMg2Sn2", "space_group": "Cmcm", "property": "orbital make-up of the electronic states", "method": {"name": "r²SCAN, with Löwdin's projections of the states", "program": "our DFT code", "known_error": "In our tests on 61 crystals, our DFT code and VASP agreed within 0.05 eV on a centre and 1 point on a share nine times in ten, but another choice of orbitals often changes a share by 10 to 60% of itself, and typically moves a centre by 0.1 eV, or by 0.3 for an early metal's d and 0.7 for a metal's p."}, "notes": ["Our DFT code projects the states on free atoms' orbitals, made orthogonal by Löwdin's method, and our own script averages over energy, so counts and shares are approximate.", "A shell's centre is the mean energy of the middle 80% of its filled states, over all its element's atoms, and its marks are the means around their 10% and 90% points. Its count includes its share of the bonds, so a formally empty shell has one too.", "Energies are from the Fermi level, and states are counted down to −17 eV. A shell may have gaps between its marks, so its centre is a mean and needn't be a level. Weight in a distant band can pull a mark far out, and the centre too.", "Densities of states are of both spins, and are converged to about 5%, except beside narrow peaks and in dips. Those at the Fermi level are averaged over about 0.1 eV, so beside a steep edge they take in its tail.", "The rest of the states lies in shells that aren't named, such as most elements' outer s, or in no orbital, as between the atoms. Most metals' empty p shells aren't projected on, so their neighbours' counts and shares take in part of that weight.", "The d shell of Y is wide enough to take in part of the neighbours' states, so its weight in the filled states and at the Fermi level can be too high.", "These states are calculated without spin–orbit coupling, which would split Sn 5p."], "values": {"filled_shells": {"Y 4d": {"electrons_per_atom": 2.4, "centre_eV": -1.97, "lower_mark_eV": -6.4, "upper_mark_eV": -0.4}, "Sn 5s": {"electrons_per_atom": 1.5, "centre_eV": -7.2, "lower_mark_eV": -9.0, "upper_mark_eV": -3.3}, "Sn 5p": {"electrons_per_atom": 3.0, "centre_eV": -2.35, "lower_mark_eV": -5.7, "upper_mark_eV": -0.7}}, "states_at_the_fermi_level_per_eV_per_atom": 0.3, "mean_states_per_eV_per_atom_in_ranges_from_the_fermi_level": {"−1.5 to 0 eV": 0.54, "−0.3 to 0 eV": 0.36, "0 to 0.3 eV": 0.29, "0 to 1.5 eV": 0.4}, "shares_at_the_fermi_level_percent": {"Sn 5p": 38, "Y 4d": 34, "Sn 5s": 4, "the rest": 24}, "states_at_the_fermi_level_per_eV_per_atom_of_its_element": {"Y 4d": 0.51, "Sn 5s": 0.032, "Sn 5p": 0.29}}, "structure": {"cell": {"a": 4.425, "b": 24.997, "c": 4.422}, "sites": [["Y", "4c", 0, 0.1526, 0.25], ["Mg", "4c", 0, 0.5459, 0.25], ["Mg", "4c", 0, 0.9549, 0.25], ["Sn", "4c", 0, 0.3746, 0.25], ["Sn", "4c", 0, 0.7495, 0.25]], "relaxed_in": "r²SCAN", "starting_structure": "a calculated one from the Alexandria database"}, "ground_state": {"method": "r²SCAN", "program": "our DFT code", "energy_above_hull_meV_per_atom": 81, "magnetic_order": "none"}, "notes_on_the_results": {"notes": ["Within 1.5 eV of the Fermi level the density of states, per eV and atom and averaged over about 0.1 eV, is highest (0.69) at −1.20 eV. Within 1.5 eV of the Fermi level it is lowest (0.28) at +0.30 eV."]}, "run_times": {"this_property": ["Our DFT code, r²SCAN single point with density of states (10 atoms, 8×8×8 k-mesh, 15×15×15 k-mesh for the density of states): 72 s on 16 vCPUs (Intel Xeon)."]}}